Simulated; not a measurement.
{"formula": "Cs2BaBe2F8", "space_group": "R-3m", "property": "electric field gradients and quadrupole couplings", "method": {"name": "r²SCAN", "program": "dft", "known_error": "In our tests on 74 crystals, 83 quadrupole couplings of various elements lay typically 10% from the measured ones, and within 25% four times in five, though small ones can be far off."}, "notes": ["The gradients are for atoms at rest. Vzz is the tensor's principal value of largest size. A coupling is the size of eQVzz/h, for the isotope's tabulated quadrupole moment Q (Stone, IAEA, INDC(NDS)-0833, 2021). A site's number counts its element's sites in the structure's order.", "The remaining notes are on the crystal's structure and ground state.", "The gap of a halide in r²SCAN is typically 25 to 35% too narrow, by our tests."], "values": {"sites": {"Cs": {"Vzz_1e21_V_per_m2": -1.13, "asymmetry": 0.0, "isotope": "133Cs", "quadrupole_coupling_size_MHz": 0.094, "highest_NQR_line_MHz": 0.02}, "Ba": {"Vzz_1e21_V_per_m2": -13.5, "asymmetry": 0.0, "Vzz_axis": "along c", "isotope": "137Ba", "quadrupole_coupling_size_MHz": 77.1, "highest_NQR_line_MHz": 38.5}, "Be": {"Vzz_1e21_V_per_m2": -0.079, "asymmetry": 0.0, "isotope": "9Be", "quadrupole_coupling_size_MHz": 0.101, "highest_NQR_line_MHz": 0.051}, "F1": {"Vzz_1e21_V_per_m2": 4.39, "asymmetry": 0.0}, "F2": {"Vzz_1e21_V_per_m2": 4.93, "asymmetry": 0.18}}}, "structure": {"cell": {"a": 5.693, "c": 23.122}, "sites": [["Cs", "6c", 0, 0, 0.2046], ["Ba", "3a", 0, 0, 0], ["Be", "6c", 0, 0, 0.397], ["F", "6c", 0, 0, 0.3305], ["F", "18h", 0.1494, 0.8506, 0.5805]], "relaxed_in": "r²SCAN", "starting_structure": "a calculated one, made by putting other elements into a structure from the Materials Project or the Crystallography Open Database and relaxing it with the learned potential PET-OMat"}, "ground_state": {"method": "r²SCAN", "program": "dft", "energy_above_hull_meV_per_atom": 22, "magnetic_order": "none"}, "run_times": {"this_property": ["r²SCAN single point with electric field gradients (13 atoms, 196 k-points): 14 s on 4 vCPUs (Intel Xeon)."]}}